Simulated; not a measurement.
{"property": "capture of carriers at a defect's level", "host": "wurtzite AlN", "formula": "AlN", "space_group": "P6_3mc", "defect": "Na on a site of Al", "symbol": "Na_Al", "level": "(-1/-2)", "series": ["Capture at the levels of Na_Al in wurtzite AlN", "Capture at the (-1/-2) level of Na_Al in wurtzite AlN, alone and with a neighbouring defect", "Capture at the (-1/-2) level of defects on a site of Al in wurtzite AlN", "Capture at the (-1/-2) level of Na on a cation's site, in several hosts"], "method": "Every value is calculated by DFT, and not measured, in our plane-wave PAW DFT code. Each is under its method's name: the screened hybrid HSE06; DD-r²SCAN, which is r²SCAN with a share of 1/ε∞ = 0.236 of unscreened exact exchange; the middle-range hybrid HISS; or plain r²SCAN, whose gap is too narrow. The cell has 160 sites, on r²SCAN's lattice, with one mean-value k-point and smooth cutoffs centred on 480 eV (HSE06 and HISS) and 510 eV (DD-r²SCAN and r²SCAN). Each charge's start came from a search of many sites, shapes and spins in r²SCAN and HSE06. HSE06 relaxed those starts. To find two states that a downhill path joins, one charge's structure is then given the other charge and relaxed. Each method relaxed both states at those spins, and followed each along the line through the minima, with closed shells kept unpolarised. Lower electronic states were searched for at both minima's structures, and not at the other points. The points take a looser SCF tolerance than the default, which moved a test's energy by under 0.2 meV. Where the carrier leaves its orbital on the defect, the difference of the two curves is extended as a straight line. Levels have Kumagai and Oba's correction (Phys. Rev. B 89, 195205), and count from that method's own band edges. The ions beyond the cell are added, as a second vibration that a point charge displaces, to the relaxation energies, Huang–Rhys factors, light, barriers and cross-sections. Cross-sections follow Alkauskas, Yan and Van de Walle (Phys. Rev. B 90, 075202), on each method's anharmonic curves. All take HSE06's electron–phonon coupling with the bands within 26 meV of the edge, uncorrected for the cell's charge, and a point charge's Sommerfeld factor at HSE06's harmonic mean mass. That analysis is by our own code. There is no spin–orbit coupling, dispersion term, vibrational entropy or narrowing of the gap by vibrations.", "lab_check": {"result": "This kind missed most of the marks that were set before it was compared with measurements. Only its levels passed. The figures are HSE06's, mostly for Si, Ge and GaN, and no gate oxide or silicon nitride was checked.", "levels": "Passed in HSE06 and DD-r²SCAN, and missed in the other two. 55 of 57 were found, and missed by 0.13 eV on average (10% of the gap), and by up to 0.67. DD-r²SCAN's missed by 0.13, HISS's by 0.18 and r²SCAN's by 0.28. Differences within a host missed by 0.14 eV, which is 90% of their mean size, though those over 0.2 eV had the right sign in 93% of pairs. The only three in oxides (Ga₂O₃ and ZnO) were all about 0.4 eV too shallow (34 to 71% of their depth). HSE06's gaps of GaN and AlN are 8% too narrow, and the other hybrids' 5 to 16% too wide. Oxides' gaps may be further off.", "relaxation_energies": "Missed. 20 were too large by 0.17 eV on average (53% of the measured mean), as an offset and not a factor, and the other hybrids' were larger still. In GaN about 0.07 eV of that comes from how the measured ones are defined. Changes within a host were good to 28%, and those over 0.1 eV had the right sign in 96% of pairs. Ten phonon energies were 37% too low, largely as they leave out the ions beyond the cell.", "light": "Missed. All 16 energies were too low, by 0.45 eV on average (17%; DD-r²SCAN's missed by 12% and HISS's by 11%) and by up to 1.3 in ZnO, though changes over 0.2 eV within a host all had the right sign. Ten widths in GaN were within 11% on average, but their order was unreliable.", "cross_sections": "Missed badly. 30 of 44 got a value. The 16 that release under three times their relaxation energy were off by a median factor of 10, and by up to 10⁵. The other 14 were off by a median factor of about 6,000, and by up to 10¹⁰ or more, nearly all too low, as were all 7 at attractive centres.", "barriers": "Missed. The cross-sections' own had a value for only 11, which missed by 0.02 eV on average, or as much as their size. Of the 16 classical barriers on the curves, 8 were under 0.1 eV, and the rest were 0.12 to 2.3 eV. So a high barrier or a small cross-section here doesn't show that the real capture is slow."}, "known_error": "A random sample, of 69 levels of 25 defects, was repeated in HSE06 in a cell about twice as large, at one k-point. In gaps over 2 eV the levels moved by 0.3% of the gap on average, the relaxation energies by 1.5% of their mean and the barriers by 5% of theirs. In narrower gaps those were 1.3%, 7% and 27%, the last mostly in a few cases. Cross-sections typically moved under twofold, but at worst by over 10⁵ (in Ge). By the later, fuller set of those repeats, about one in nine distances between the minima, and one in seven Huang–Rhys factors, moved by 10% or more. Searching 26 crossings in all coordinates changed their barriers by about 20% of their mean, and lowered 5 by over 0.1 eV. In a small cell, VASP's HSE06 repeated 172 sums of the two relaxation energies to 0.3% of their mean in the wider gaps, and to 0.5% in the narrower. In one more it ended in another electronic state, and was 55% higher. A barrier that rests on an extended curve is rough. Searching 47 defects again, with three times the random moves, found a state that was over 0.1 eV lower at 5 of their 154 stable charges (3%), all in oxides.", "definitions": "Q is the mass-weighted distance along the straight line from the higher charge's minimum (x = 0) to the lower's (x = 1). A charge's relaxation energy is its energy at the other's structure above its own minimum. Its phonon energy is from the cell's curvature along Q about that minimum, and its Huang–Rhys factor counts the phonons in its relaxation. A barrier on the curves is the least classical energy at which the two states meet, with the carrier at its band's edge. Tunnelling or a crossing off the line can make a real activation energy far lower, and a repulsive centre's field adds to it. Marcus's is (released − λ)²/4λ, for the mean relaxation energy λ, where the two are within twofold. A capture is inverted if it releases more than the final charge's relaxation energy. Light's energies are vertical ones, between the level and that band's edge. They're given where they lie in the gap and both charges keep the carrier on the defect, and don't show that it glows. A width is at half height, for a Gaussian. It takes one vibration along the line for all those in the cell, and so is narrower than they would give wherever soft and stiff ones both take part. A cross-section is for direct capture by many phonons alone, into one final structure, and is the coefficient over √(3kT/m), with the density-of-states mass. It leaves out capture through excited or hydrogen-like states, other vibrations, Auger capture and light, so a real one can be far larger. The carrier is taken to be in its band, though many oxides trap holes by themselves. A host's atom between the sites, with an empty site beside it, has sometimes just swung aside by about 1 Å, with its bonds whole. A small v is a vacancy.", "notes_with_values_in_HSE06_unless_they_name_another_method": ["Some of these results are doubtful; see the notes after them."], "band_gap_eV": {"HSE06": 5.59, "DD-r²SCAN": 6.65, "HISS": 6.62, "r²SCAN": 4.91}, "level_above_valence_band_eV": {"HSE06": 1.83, "DD-r²SCAN": 2.38, "HISS": 2.32, "r²SCAN": 1.38}, "distance_between_the_minima_u½Å": {"HSE06": 1.15, "DD-r²SCAN": 1.19, "HISS": 1.21, "r²SCAN": 0.95}, "longest_move_of_an_atom_Å": {"HSE06": 0.12, "DD-r²SCAN": 0.13, "HISS": 0.13, "r²SCAN": 0.09}, "part_of_each_relaxation_energy_from_ions_beyond_the_cell_eV": 0.2, "states": [{"charge": -1, "net_spin_μB": 1, "structure_in_HSE06": "One Na lies on a 4-fold site of Al, with 4 N at 2.16 to 2.22 Å.", "relaxation_energy_eV": {"HSE06": 0.64, "DD-r²SCAN": 0.79, "HISS": 0.87, "r²SCAN": 0.39}, "phonon_energy_meV": {"HSE06": 57, "DD-r²SCAN": 59, "HISS": 61, "r²SCAN": 49}, "Huang_Rhys_factor": {"HSE06": 9.5, "DD-r²SCAN": 12.0, "HISS": 13.0, "r²SCAN": 5.5}}, {"charge": -2, "net_spin_μB": 0, "structure_in_HSE06": "One Na lies on a 4-fold site of Al, with 4 N at 2.17 to 2.23 Å.", "relaxation_energy_eV": {"HSE06": 0.81, "DD-r²SCAN": 0.88, "HISS": 0.93, "r²SCAN": 0.61}, "phonon_energy_meV": {"HSE06": 63, "DD-r²SCAN": 65, "HISS": 66, "r²SCAN": 63}, "Huang_Rhys_factor": {"HSE06": 11.0, "DD-r²SCAN": 12.0, "HISS": 13.0, "r²SCAN": 8.3}}], "electron_capture": {"reaction": "Na_Al(-1) + e⁻ → Na_Al(-2)", "centre": "repulsive", "energy_released_eV": {"HSE06": 3.76, "DD-r²SCAN": 4.26, "HISS": 4.3, "r²SCAN": 3.52}, "barrier_on_the_curves_eV": {"HSE06": "over 2.5", "DD-r²SCAN": "over 2.5", "HISS": "over 2.5", "r²SCAN": "over 2.5"}, "Marcus's_barrier_eV": {"HSE06": "over 2.5", "DD-r²SCAN": "over 2.5", "HISS": "over 2.5", "r²SCAN": "over 2.5"}, "emitted_light_eV": {"HSE06": 2.96, "DD-r²SCAN": 3.39, "HISS": 3.37, "r²SCAN": 2.91}, "its_width_at_0_K_eV": {"HSE06": 0.58, "DD-r²SCAN": 0.6, "HISS": 0.62, "r²SCAN": 0.55}, "absorbed_light_that_frees_the_carrier_eV": {"HSE06": 4.4, "DD-r²SCAN": 5.05, "HISS": 5.17, "r²SCAN": 3.91}, "doubts_on_the_cross_section": "In HSE06 the capture releases over three times its relaxation energy, where one vibration gives far too little, and other routes usually take over.", "direct_multiphonon_cross_section_at_300_K_cm²": {"HSE06": "under 1e-24", "DD-r²SCAN": "under 1e-24", "HISS": "under 1e-24", "r²SCAN": "under 1e-24"}, "in_HSE06": {"coupling_eV_per_u½Å": 0.0085, "coupling_taken_at": "Na_Al(-1)", "Sommerfeld_factor_at_300_K": 0.0077}}, "hole_capture": {"reaction": "Na_Al(-2) + h⁺ → Na_Al(-1)", "centre": "attractive", "energy_released_eV": {"HSE06": 1.83, "DD-r²SCAN": 2.38, "HISS": 2.32, "r²SCAN": 1.38}, "barrier_rests_on_an_extended_curve_in": "HSE06, DD-r²SCAN, HISS and r²SCAN", "barrier_on_the_curves_eV": {"HSE06": "0.5 to 1.1, by where the extension begins"}, "Marcus's_barrier_eV": {"HSE06": 0.43, "DD-r²SCAN": 0.72, "HISS": 0.56, "r²SCAN": 0.39}, "emitted_light_eV": {"HSE06": 1.2, "DD-r²SCAN": 1.6, "HISS": 1.45, "r²SCAN": 1.0}, "its_width_at_0_K_eV": {"DD-r²SCAN": 0.52, "HISS": 0.58, "r²SCAN": 0.39}, "absorbed_light_that_frees_the_carrier_eV": {"HSE06": 2.64, "DD-r²SCAN": 3.26, "HISS": 3.24, "r²SCAN": 2.0}, "doubts_on_the_cross_section": "An attractive centre often captures much faster through its hydrogen-like states.", "direct_multiphonon_cross_section_at_300_K_cm²": {"DD-r²SCAN": 6.6e-21, "HISS": 2.2e-19, "r²SCAN": 5e-19}, "its_range_among_the_hybrids_in_decades": 1.5, "in_HSE06": {"coupling_eV_per_u½Å": 0.0064, "coupling_taken_at": "Na_Al(-1)", "Sommerfeld_factor_at_300_K": 32.0}}, "agreement_between_methods": {"the_level_lies": {"in the gap's lower half": "HSE06, DD-r²SCAN, HISS and r²SCAN"}, "the_lower_barrier_on_the_curves_is": {"the hole's": "DD-r²SCAN, HISS and r²SCAN"}, "the_electron's_capture_is": {"inverted": "HSE06, DD-r²SCAN, HISS and r²SCAN"}, "the_hole's_capture_is": {"inverted": "HSE06, DD-r²SCAN, HISS and r²SCAN"}, "range_of_λ_among_the_hybrids_as_percent_of_its_mean": 22}, "atoms_in_HSE06": {"orbital_that_takes_the_carrier": "By Löwdin's projections at x = 0.5 and one k-point, which can make like atoms differ, it has 65% on N4 (mostly p) and 5% on N7 (mostly p), and 3% on the half of the atoms that is furthest from the defect.", "bonds_and_near_distances_that_change_most_Å_from_-1_to_-2": ["Al1–N4 1.908 → 1.813", "Al3–N4 1.884 → 1.800", "N4–Al2 1.883 → 1.801", "N4–Na1 2.219 → 2.172", "Al1–N5 1.873 → 1.912", "N6–Al2 1.870 → 1.909"], "columns": "atom | place at x = 0, in Å from the defect's middle | move to x = 1, in Å | moments at x = 0 and 1, in μB | Bader charges likewise", "nearest_atoms": ["Na1 | 0.00 0.00 0.00 | 0.02 0.01 0.03 | 0.03 0.00 | 0.81 0.81", "N1 | 1.79 -1.02 -0.66 | 0.02 0.00 0.00 | 0.02 0.00 | -2.41 -2.43", "N2 | 0.01 2.06 -0.66 | 0.01 0.02 0.00 | 0.01 0.00 | -2.42 -2.43", "N3 | 0.01 0.00 2.21 | 0.01 0.01 0.05 | 0.02 0.00 | -2.42 -2.44", "N4 | -1.82 -1.05 -0.69 | 0.06 0.03 0.04 | 0.67 0.00 | -1.80 -2.43", "N5 | 0.03 0.01 -3.04 | 0.00 0.00 -0.01 | 0.01 0.00 | -2.48 -2.49", "Al1 | -1.54 -0.90 -2.58 | -0.01 0.00 0.12 | 0.03 0.00 | 2.48 2.48", "Al2 | -3.15 0.06 0.05 | 0.06 -0.07 -0.04 | 0.03 0.00 | 2.48 2.48", "Al3 | -1.54 -2.77 0.04 | -0.02 0.08 -0.04 | 0.03 0.00 | 2.48 2.48", "N6 | -3.09 1.82 -0.58 | 0.00 -0.01 0.00 | 0.00 0.00 | -2.49 -2.49", "N7 | -4.65 -0.88 -0.58 | -0.03 0.01 0.01 | 0.04 0.00 | -2.46 -2.49"]}, "curves_in_HSE06": {"columns": "x | Q in u½Å | the cell's energy in eV above its own minimum, of Na_Al(-1) | of Na_Al(-2). Brackets mark a point that the curve leaves out, as one charge's electrons are changing their state there or before it, and a dash one that wasn't obtained.", "points": ["-2.31 | -2.66 | 2.585 | 5.766", "-1.67 | -1.93 | 1.389 | 3.913", "-1.08 | -1.25 | 0.595 | 2.467", "-0.53 | -0.61 | 0.142 | 1.368", "0.00 | 0.00 | 0.000 | 0.606", "0.25 | 0.29 | 0.032 | 0.345", "0.50 | 0.58 | 0.125 | 0.156", "0.75 | 0.87 | 0.272 | 0.039", "1.00 | 1.15 | (0.437) | 0.000", "1.47 | 1.70 | (0.676) | 0.146", "1.95 | 2.26 | – | 0.609", "2.43 | 2.81 | – | 1.409", "2.93 | 3.38 | – | 2.609"]}, "host_crystal": {"primitive_cell_Å": ["3.1071 0.0000 0.0000", "-1.5536 2.6908 0.0000", "0.0000 0.0000 4.9789"], "supercell_matrix": [[-4, 0, 0], [1, -2, 2], [2, 5, 0]], "nearest_image_Å": 12.4, "means_over_directions_in_r²SCAN": {"optical_permittivity": 4.24, "static_permittivity": 8.23, "mean_longitudinal_optical_phonon_meV": 113}, "masses_of_one_band_and_valley_in_HSE06": {"electron": {"density_of_states": 0.3, "harmonic_mean": 0.3}, "hole": {"density_of_states": 1.6, "harmonic_mean": 0.64}}}, "notes_on_the_results": {"notes_with_values_in_HSE06_unless_they_name_another_method": ["In HSE06 the range of the hole's barrier includes an extension from a point at which two orbitals seem to mix, which tends to be too high.", "In HSE06 the carrier changes its orbital on the defect between the minima. The curves keep to one orbital, so barriers beyond that change are less sure."]}, "run_times": ["HSE06 relaxation and search for lower electronic states in our DFT code, 3 runs (160 atoms): 16 to 17 s each on one H100.", "HSE06 in our DFT code: both charges' relaxations, the points of both curves, and the searches for lower electronic states (160 atoms): 117 s on one H100.", "HSE06 relaxation of the perfect supercell, and band edges in the primitive cell, in our DFT code (160 atoms): 16 s on one H200.", "HSE06 electron–phonon couplings with the band edges in our DFT code (160 atoms): 85 s on one H100.", "DD-r²SCAN in our DFT code: both charges' relaxations, the points of both curves, and the searches for lower electronic states (160 atoms): 148 s on one H100.", "DD-r²SCAN relaxation of the perfect supercell, and band edges in the primitive cell, in our DFT code (160 atoms): 17 s on one H200.", "HISS in our DFT code: both charges' relaxations, the points of both curves, and the searches for lower electronic states (160 atoms): 164 s on one H100.", "HISS relaxation of the perfect supercell, and band edges in the primitive cell, in our DFT code (160 atoms): 34 s on one H200.", "r²SCAN in our DFT code: both charges' relaxations, the points of both curves, and the searches for lower electronic states (160 atoms): 514 s on 32 vCPUs (AMD EPYC 9755).", "r²SCAN relaxation of the perfect supercell, and band edges in the primitive cell, in our DFT code (160 atoms): 12 s on one H200."]}